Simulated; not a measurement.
{"formula": "Ba2NiRhSi2", "space_group": "P-4m2", "property": "orbital make-up of the electronic states", "method": {"name": "r²SCAN+rVV10, with Löwdin's projections of the states", "program": "our DFT code", "known_error": "In our tests on 61 crystals, our DFT code and VASP agreed within 0.05 eV on a centre and 1 point on a share nine times in ten, but another choice of orbitals often changes a share by 10 to 60% of itself, and typically moves a centre by 0.1 eV, or by 0.3 for an early metal's d and 0.7 for a metal's p."}, "notes": ["Our DFT code projects the states on free atoms' orbitals, made orthogonal by Löwdin's method, and our own script averages over energy, so counts and shares are approximate.", "A shell's centre is the mean energy of the middle 80% of its filled states, over all its element's atoms, and its marks are the means around their 10% and 90% points. Its count includes its share of the bonds, so a formally empty shell has one too.", "Energies are from the Fermi level, and states are counted down to −12 eV, or −17 for Ba 5p and Si 3p. A shell may have gaps between its marks, so its centre is a mean and needn't be a level. Weight in a distant band can pull a mark far out, and the centre too.", "Densities of states are of both spins, and are converged to about 5%, except beside narrow peaks and in dips. Those at the Fermi level are averaged over about 0.1 eV, so beside a steep edge they take in its tail.", "The rest of the states lies in shells that aren't named, such as most elements' outer s, or in no orbital, as between the atoms. Most metals' empty p shells aren't projected on, so their neighbours' counts and shares take in part of that weight.", "The empty d shell of Ba is projected on for the shares, and not for the counts.", "The d shell of Ba is wide enough to take in part of the neighbours' states, so its weight at the Fermi level can be too high.", "These states are calculated without spin–orbit coupling, which would split Ba 5p."], "caution": "The crystal's structure or ground state is in some doubt; see the notes after the results.", "values": {"filled_shells": {"Ba 5p": {"electrons_per_atom": 6.0, "centre_eV": -13.99, "lower_mark_eV": -14.4, "upper_mark_eV": -13.6}, "Ni 3d": {"electrons_per_atom": 8.9, "centre_eV": -2.43, "lower_mark_eV": -3.9, "upper_mark_eV": -1.4}, "Rh 4d": {"electrons_per_atom": 8.4, "centre_eV": -3.43, "lower_mark_eV": -5.5, "upper_mark_eV": -1.5}, "Si 3p": {"electrons_per_atom": 3.3, "centre_eV": -2.98, "lower_mark_eV": -5.7, "upper_mark_eV": -0.7}}, "states_at_the_fermi_level_per_eV_per_atom": 0.47, "mean_states_per_eV_per_atom_in_ranges_from_the_fermi_level": {"−1.5 to 0 eV": 0.56, "−0.3 to 0 eV": 0.66, "0 to 0.3 eV": 0.58, "0 to 1.5 eV": 0.65}, "shares_at_the_fermi_level_percent": {"Ba 5d": 35, "Si 3p": 21, "Ni 3d": 17, "Rh 4d": 15, "the rest": 12}, "states_at_the_fermi_level_per_eV_per_atom_of_its_element": {"Ba 5d": 0.49, "Ni 3d": 0.48, "Rh 4d": 0.44, "Si 3p": 0.3}}, "structure": {"cell": {"a": 3.988, "c": 10.137}, "sites": [["Ba", "2g", 0, 0.5, 0.2937], ["Ni", "1a", 0, 0, 0], ["Rh", "1b", 0.5, 0.5, 0], ["Si", "2g", 0, 0.5, 0.8805]], "relaxed_in": "r²SCAN+rVV10", "starting_structure": "a calculated one from the Open Quantum Materials Database"}, "ground_state": {"method": "r²SCAN+rVV10", "program": "our DFT code", "energy_above_hull_meV_per_atom": 39, "magnetic_order": "antiferromagnetic", "kind_of_order_is_decided_in_this_method": false}, "notes_on_the_results": {"notes": ["Within 1.5 eV of the Fermi level the density of states, per eV and atom and averaged over about 0.1 eV, is highest (0.88) at −0.30 eV. Within 1.5 eV of the Fermi level it is lowest (0.27) at −0.75 eV.", "The remaining notes are on the crystal's structure and ground state.", "The magnetic order is undecided, since the lowest states are too close to rank with confidence. DFT often gives a metal weak moments that the real one lacks, so this one's may not be real."]}, "run_times": {"this_property": ["Our DFT code, r²SCAN+rVV10 single point with density of states, 2 runs (12 atoms, 243 k-points, 1,156-point k-mesh for the density of states, spin-polarised): 50 to 91 s each on 16 vCPUs.", "Of these, the runs added for the analysis of the shells (methods run: r²SCAN+rVV10) used 24 vCPU-minutes.", "Of these, the runs added for the analysis of the Fermi level (methods run: r²SCAN+rVV10) used 13 vCPU-minutes.", "A calculation may also rest on runs that weren't added for it."]}}